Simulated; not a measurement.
{"film": "hydrogenated amorphous silicon carbonitride (SiCN:H) with 39% H", "guest": "Mo", "method": "Plane-wave PAW DFT in our DFT code, at Γ, in fixed periodic cells with one added atom of the guest. Many starts were proposed by a learned potential, and r²SCAN found every structure here, with a cutoff of 330 eV, coarse grids and a held total spin. Energies are single points at those structures, with a free spin and the program's search for lower electronic states, in r²SCAN, r²SCAN+rVV10 and PBEsol at 570 eV, and in HSE06 and DD-PBE0 at 510 eV. (The cutoffs are smooth, and the program's warnings quote their upper ends, 10% higher.) Another method may prefer another site, spin or path than r²SCAN's. DD-PBE0 is PBE0 with 1/ε∞ of exact exchange, here 0.3. A full shell with a wide gap was tested for a magnetic state only in r²SCAN. There is no spin–orbit coupling, and no thermal or zero-point term. A cell's highest filled and lowest empty Kohn–Sham levels are given where they lie at the guest, shifted for its images, which can put them outside the gap.", "cells": "The film is modelled by 5 periodic cells, with no surface, which were chosen from 12 for a low energy and a wide gap. Each was built from chosen groups, with no dangling bond, by Wooten, Winer and Weaire's bond switching on our own rough springs, at a chosen 1.9 g/cm³, so its chemistry is assumed, and a deposited film has more defects. The learned potential PET-MAD-S 1.6 then relaxed each, with or without a brief anneal, and kept whichever of 50 or more local disturbances lowered it, and r²SCAN+rVV10 relaxed it to zero stress. This record uses 4 of them.", "check_against_measurements": "We found no measured energy of solution or charge level to check these against. Ten ions' bonds in silica, two silicate glasses and As₂Se₃ were a mean of 3.7% from those in X-ray absorption, and mostly too long, which missed our mark of 3%. The measured ions have compensating charges nearby, which these lack, and six are in a glass of another composition.", "known_errors": "Cells scatter by a median 0.14 eV, and in 10 trials another seed's first search moved the stablest energy by a mean of 0.15 eV (each about 6% of a typical one), and at worst by 0.65 eV. In cells four times as large, 9 energies at charge +1 moved by a mean of 0.02 eV (about 1%), 16 at +2 by 0.10 eV (2%), and 10 at higher charges by 0.25 eV (5%), and at worst by 0.53 eV. About a tenth of charged sites have a potential that is centred away from the guest, and can be further off. VASP's r²SCAN, at the same structures, differed from 21 energies of solution by a mean of 0.04 eV (1.5%). A search twice as hard found a site over 0.1 eV lower for 16 of 81 charges, and ended that much higher for 3. Real films have rarer and deeper sites, and other defects, than a few small cells do, and their density may differ.", "film_alone": {"atoms_in_a_cell": {"Si": 36, "N": 22, "C": 28, "H": 54}, "density_g_per_cm3": 1.89, "r²SCAN_permittivity_at_Γ_as_a_median_of_three_cells": {"static": 4.92, "optical": 3.31}, "gap_at_Γ_eV": {"r²SCAN": 4.04, "r²SCAN+rVV10": 3.95, "PBEsol": 3.52, "HSE06": 4.76, "DD-PBE0": 5.89}}, "definitions": "An energy of solution is that of moving one atom from its own crystal (bcc Mo, relaxed in each semilocal method on a dense mesh), or from the vacuum, to the lowest site found in a cell. Any electrons go to or from the middle of that method's gap. A real contact sets another Fermi level, and each eV higher adds the charge × 1 eV, so a negative energy needn't mean that the metal dissolves. A charge is the whole cell's, and needn't be the guest's oxidation state. Its images are corrected by Kumagai and Oba's scheme. Charges from 0 to +3 were tried. A learned potential relaxed over 100 starts in a cell, in its voids and its bonds, and at each charge r²SCAN relaxed the lowest few and some others. The guest replaces no atom, so a slow reaction with the film could end lower. A charge has values only if r²SCAN leaves no loose electron, hole or spin in the film in at least half of the cells, though the film's own bonds may take up or give a pair of electrons. A level under 0 or over the gap lies in a band. Two of the film's atoms count as bonded up to 0.33 Å over their covalent radii's sum, unless both are Si, Ge, B or P and they share two or more N, O or C neighbours. A bond is listed as broken or made only if their distance also changes by over 0.5 Å, and a metal's contacts with metals, Si or Ge aren't listed.", "stablest_charge_at_mid-gap": {"r²SCAN": "0", "r²SCAN+rVV10": "0", "PBEsol": "0", "HSE06": "0", "DD-PBE0": "0"}, "its_mean_energy_of_solution_eV": {"from_its_crystal": {"r²SCAN": 2.85, "r²SCAN+rVV10": 2.81, "PBEsol": 2.82}, "from_the_free_atom": {"r²SCAN": -2.76, "r²SCAN+rVV10": -3.17, "PBEsol": -4.29, "HSE06": -2.42, "DD-PBE0": -2.26}}, "references'_moments_μB": {"the_free_atom": 6.0}, "mean_charge_levels_over_the_valence_edge_eV": {"r²SCAN": {"+3/+2": -0.47, "+2/+1": 0.48, "+1/0": 1.16}, "r²SCAN+rVV10": {"+3/+2": -0.48, "+2/+1": 0.49, "+1/0": 1.15}, "PBEsol": {"+3/+2": -0.77, "+2/+1": 0.29, "+1/0": 0.99}, "HSE06": {"+3/+2": 0.1, "+2/+1": 1.03, "+1/0": 1.77}, "DD-PBE0": {"+3/+2": 0.74, "+2/+1": 1.64, "+1/0": 2.4}}, "methods_agree_on": {"the_stablest_charge": true, "the_sign_from_its_crystal": true, "the_sign_from_the_free_atom": true}, "by_charge": {"0": {"mean_from_its_crystal_eV": {"r²SCAN": 2.85, "r²SCAN+rVV10": 2.81, "PBEsol": 2.82}, "mean_from_the_free_atom_eV": {"r²SCAN": -2.76, "r²SCAN+rVV10": -3.17, "PBEsol": -4.29, "HSE06": -2.42, "DD-PBE0": -2.26}, "r²SCAN_lowest_sites": {"cell 1": {"from_its_crystal_eV": 3.03, "film's_bonds_changed": "none", "neighbours_Å": "H 1.71, H 1.80, Si 2.29, N 2.34, C 2.39, N 2.52, Si 2.64, C 2.68", "guest's_Bader_charge_e": 0.48, "cell's_moment_μB": 0, "highest_filled_level": {"over_the_film's_valence_edge_eV": 1.23, "share_on_the_guest": 0.53}, "lowest_empty_level": {"over_the_film's_valence_edge_eV": 3.71, "share_on_the_guest": 0.32}, "atoms_within_3.6_Å_of_the_guest_xyz": "H 0.74 0.31 1.51; H -0.18 1.75 -0.39; Si -1.20 -1.94 0.04; N 2.21 -0.09 -0.77; C -2.38 0.17 -0.13; N 0.30 -0.65 -2.41; Si -1.69 1.89 0.16; Si -0.94 0.66 2.33; Si 1.52 -1.54 -1.51; C 0.62 -2.59 -0.30; H 2.22 0.63 -1.49; H 2.13 -0.52 1.74; H 1.25 -2.95 0.52; N -1.49 2.27 1.82; Si -1.12 -1.59 -2.87; H 2.38 2.01 1.54; Si 3.53 0.25 0.32; N -1.78 -2.78 1.40"}, "cell 2": {"from_its_crystal_eV": 3.02, "film's_bonds_changed": {"broken": {"N–H": 1, "C–H": 1}}, "neighbours_Å": "H 1.70, H 1.70, H 2.05, N 2.09, C 2.18, N 2.33, N 2.76", "guest's_Bader_charge_e": 1.49, "cell's_moment_μB": 2.0, "guest's_Hirshfeld_moment_μB": 1.61, "highest_filled_level": {"over_the_film's_valence_edge_eV": 1.05, "share_on_the_guest": 0.51}, "lowest_empty_level": {"over_the_film's_valence_edge_eV": 2.53, "share_on_the_guest": 0.55}, "atoms_within_3.6_Å_of_the_guest_xyz": "H -0.86 1.09 -0.98; H 0.72 1.03 -1.14; H 1.61 -1.25 -0.17; N 0.89 1.15 1.50; C -1.92 0.13 1.01; N 0.13 -1.43 1.83; H 1.34 0.00 -2.28; N -1.40 -1.75 -1.61; Si 1.20 -2.38 0.83; Si 0.76 -0.01 2.76; Si -1.65 -1.58 1.84; Si -2.99 0.85 -0.27; Si -1.72 1.45 2.30; H 2.72 1.92 -0.70; Si -2.06 -0.60 -2.82; Si -0.14 -3.00 -1.92; H -0.19 3.51 -0.60"}, "cell 3": {"from_its_crystal_eV": 2.75, "film's_bonds_changed": {"broken": {"Si–H": 3, "C–H": 1}, "made": {"Si–N": 1}}, "neighbours_Å": "H 1.67, H 1.68, H 1.70, H 1.72, C 2.21, Si 2.50, N 2.67", "guest's_Bader_charge_e": 1.02, "cell's_moment_μB": 0, "highest_filled_level": {"over_the_film's_valence_edge_eV": 0.75, "share_on_the_guest": 0.32}, "lowest_empty_level": {"over_the_film's_valence_edge_eV": 3.68, "share_on_the_guest": 0.32}, "atoms_within_3.6_Å_of_the_guest_xyz": "H 0.14 1.62 -0.38; H 0.24 -0.39 1.61; H 1.59 0.56 0.19; H 1.26 -1.15 0.23; C -1.63 0.62 -1.35; Si -1.81 0.48 1.65; Si 0.41 1.99 1.48; H -0.46 -2.48 0.31; N 0.51 -0.81 -2.50; H -1.98 -1.94 -0.48; H 1.78 2.00 -0.92; H -2.45 -0.10 -1.43; H -2.06 1.60 -1.15; C -1.11 -2.60 -0.57; Si -0.64 0.56 -2.89; Si -0.35 -2.30 -2.25; H 2.10 0.57 2.61; H 1.66 -1.96 2.30; C -1.24 2.13 2.46"}, "cell 4": {"from_its_crystal_eV": 2.62, "film's_bonds_changed": {"broken": {"Si–C": 2}}, "neighbours_Å": "C 2.12, C 2.33, Si 2.39, Si 2.56", "guest's_Bader_charge_e": 0.61, "cell's_moment_μB": 2.0, "guest's_Hirshfeld_moment_μB": 1.86, "highest_filled_level": {"over_the_film's_valence_edge_eV": 0.64, "share_on_the_guest": 0.41}, "lowest_empty_level": {"over_the_film's_valence_edge_eV": 2.39, "share_on_the_guest": 0.55}, "atoms_within_3.6_Å_of_the_guest_xyz": "C 1.14 -0.67 1.66; C 0.86 1.16 -1.83; Si 2.18 0.34 -0.92; H 0.25 -1.18 2.12; Si -1.44 2.09 0.28; H 0.21 -2.59 -1.23; N 1.67 2.19 1.90; H -2.85 0.98 -1.46; Si 1.88 0.67 2.75; H 1.82 -2.87 0.33; Si 2.47 -2.01 1.35; C -3.13 1.42 -0.49; Si 0.78 3.01 -1.59; N 2.87 -1.05 -1.71; H -1.78 2.50 1.69; C 0.32 -2.73 -2.31"}}}, "+1": {"mean_from_its_crystal_eV": {"r²SCAN": 3.72, "r²SCAN+rVV10": 3.64, "PBEsol": 3.59}, "mean_from_the_free_atom_eV": {"r²SCAN": -1.9, "r²SCAN+rVV10": -2.35, "PBEsol": -3.53, "HSE06": -1.82, "DD-PBE0": -1.72}, "r²SCAN_lowest_sites": {"cell 1": {"from_its_crystal_eV": 3.83, "charge_correction_in_that_eV": 0.31, "film's_bonds_changed": {"broken": {"Si–C": 1}}, "neighbours_Å": "H 1.75, H 1.78, C 2.26, N 2.41, N 2.57, C 2.80", "guest's_Bader_charge_e": 0.87, "cell's_moment_μB": 1.0, "guest's_Hirshfeld_moment_μB": 0.86, "highest_filled_level": {"over_the_film's_valence_edge_eV": -0.38, "share_on_the_guest": 0.44}, "lowest_empty_level": {"over_the_film's_valence_edge_eV": 1.44, "share_on_the_guest": 0.56}, "atoms_within_3.6_Å_of_the_guest_xyz": "H 0.21 -0.44 1.68; H 0.49 1.71 0.09; C -2.14 -0.73 -0.04; Si -1.26 1.91 0.25; N 2.28 -0.31 -0.70; N 0.37 -0.84 -2.40; Si -1.32 -2.38 0.00; Si -0.99 0.59 2.47; H 2.32 0.42 -1.41; Si 1.59 -1.73 -1.49; C 0.57 -2.72 -0.32; H 2.28 -0.71 1.88; H 1.13 -2.95 0.59; N -1.54 2.16 1.90; H 2.60 1.79 1.63; Si -1.01 -1.88 -2.86"}, "cell 2": {"from_its_crystal_eV": 3.8, "charge_correction_in_that_eV": 0.26, "film's_bonds_changed": {"broken": {"Si–C": 1, "C–H": 1}, "made": {"Si–N": 1}}, "neighbours_Å": "H 1.71, H 1.88, C 2.20, C 2.35, N 2.38", "guest's_Bader_charge_e": 1.32, "cell's_moment_μB": 3.0, "guest's_Hirshfeld_moment_μB": 2.43, "highest_filled_level": {"over_the_film's_valence_edge_eV": 0.58, "share_on_the_guest": 0.45}, "lowest_empty_level": {"over_the_film's_valence_edge_eV": 2.09, "share_on_the_guest": 0.58}, "atoms_within_3.6_Å_of_the_guest_xyz": "H 1.52 -0.62 0.49; H 0.53 1.36 1.18; C 0.84 0.90 -1.83; C -2.00 0.84 0.91; N -0.34 -1.54 -1.78; Si -0.87 1.77 1.89; H 0.75 1.99 -1.73; Si -0.63 0.13 -2.68; H -0.52 -2.05 2.03; H 2.01 -2.09 -0.44; H 1.71 -0.90 2.38; Si -2.77 1.33 -0.68; N -2.17 0.73 -2.22; Si -1.51 -2.71 -1.04; N -2.70 -1.90 -0.05; H 3.38 0.08 1.05"}, "cell 3": {"from_its_crystal_eV": 3.67, "charge_correction_in_that_eV": 0.27, "film's_bonds_changed": {"broken": {"Si–H": 3}, "made": {"Si–N": 1}}, "neighbours_Å": "H 1.66, H 1.67, H 1.69, H 2.00, N 2.55", "guest's_Bader_charge_e": 0.9, "cell's_moment_μB": 1.0, "guest's_Hirshfeld_moment_μB": 0.86, "lowest_empty_level": {"over_the_film's_valence_edge_eV": 1.64, "share_on_the_guest": 0.51}, "atoms_within_3.6_Å_of_the_guest_xyz": "H 0.31 -0.09 1.63; H 1.50 0.69 0.25; H 1.18 -1.13 0.44; H -1.43 1.31 -0.47; C -1.72 0.93 -1.49; H -0.56 -2.44 0.35; N 0.47 -0.75 -2.40; Si -1.82 0.49 1.74; Si 0.40 2.06 1.51; H 1.64 2.06 -0.80; H -2.45 0.13 -1.40; H -2.07 -1.91 -0.47; C -1.18 -2.55 -0.54; Si -0.59 0.61 -2.94; Si -0.39 -2.27 -2.22; H -2.26 1.83 -1.79; H 2.10 0.62 2.62; H 1.64 -1.92 2.32; H 3.28 -1.11 -0.55; C -1.25 2.15 2.48"}, "cell 4": {"from_its_crystal_eV": 3.58, "charge_correction_in_that_eV": 0.31, "film's_bonds_changed": "none", "neighbours_Å": "H 1.78, H 1.81, H 2.03, N 2.31, N 2.36, N 2.42", "guest's_Bader_charge_e": 0.91, "cell's_moment_μB": 1.0, "guest's_Hirshfeld_moment_μB": 0.78, "highest_filled_level": {"over_the_film's_valence_edge_eV": 0.27, "share_on_the_guest": 0.51}, "lowest_empty_level": {"over_the_film's_valence_edge_eV": 1.98, "share_on_the_guest": 0.53}, "atoms_within_3.6_Å_of_the_guest_xyz": "H -1.10 1.22 -0.67; H 0.85 1.52 0.50; H 0.71 1.00 -1.62; N -1.75 -1.30 -0.75; N -0.68 -1.47 1.71; N 1.52 -1.86 -0.27; Si -2.42 0.27 0.08; Si 1.14 1.02 2.08; C 1.64 0.48 -2.00; H 2.36 -1.63 0.25; Si 1.80 -1.38 -1.93; H 2.78 -0.42 1.08; Si -1.58 -2.52 0.53; C 2.25 -0.48 2.03; H 2.49 1.02 -1.59; Si 0.99 -1.89 2.34; Si -1.34 -1.65 -2.47; Si -1.52 -0.33 2.93; H 1.56 0.73 -3.07; C -0.04 0.72 3.46; C -2.91 0.58 1.96"}}}, "+2": {"mean_from_its_crystal_eV": {"r²SCAN": 5.26, "r²SCAN+rVV10": 5.12, "PBEsol": 5.06}, "mean_from_the_free_atom_eV": {"r²SCAN": -0.36, "r²SCAN+rVV10": -0.86, "PBEsol": -2.06, "HSE06": -0.47, "DD-PBE0": -0.41}, "r²SCAN_lowest_sites": {"cell 1": {"from_its_crystal_eV": 5.44, "charge_correction_in_that_eV": 1.19, "film's_bonds_changed": {"broken": {"Si–C": 1}}, "neighbours_Å": "H 2.11, C 2.13, N 2.25, N 2.35, N 2.36, Si 2.54, N 2.63", "guest's_Bader_charge_e": 1.34, "cell's_moment_μB": 2.0, "guest's_Hirshfeld_moment_μB": 1.77, "highest_filled_level": {"over_the_film's_valence_edge_eV": -1.13, "share_on_the_guest": 0.4}, "lowest_empty_level": {"over_the_film's_valence_edge_eV": 0.72, "share_on_the_guest": 0.6}, "atoms_within_3.6_Å_of_the_guest_xyz": "H -0.87 1.58 1.10; C 0.05 -1.47 -1.54; N -2.07 -0.83 0.30; N 1.12 1.14 -1.72; N 2.11 0.84 0.63; Si -2.20 0.04 -1.26; N 1.13 -1.55 1.81; H 0.95 -2.09 -1.38; H -2.01 -1.84 0.16; H 1.15 -2.24 1.06; H 1.89 1.63 1.26; H -0.69 -0.05 2.71; Si 0.58 -0.16 -2.77; H 0.57 1.94 -2.05; Si 2.54 -0.48 1.75; Si 2.55 1.76 -0.91; Si -2.95 -0.46 1.80; C -1.60 -0.52 3.10; Si -2.06 2.45 1.63"}, "cell 2": {"from_its_crystal_eV": 5.08, "charge_correction_in_that_eV": 1.15, "film's_bonds_changed": {"broken": {"Si–C": 1, "C–H": 1}, "made": {"Si–N": 1}}, "neighbours_Å": "H 1.69, H 1.88, C 2.15, C 2.23, N 2.24, N 2.71", "guest's_Bader_charge_e": 1.54, "cell's_moment_μB": 2.0, "guest's_Hirshfeld_moment_μB": 1.64, "highest_filled_level": {"over_the_film's_valence_edge_eV": -1.0, "share_on_the_guest": 0.49}, "lowest_empty_level": {"over_the_film's_valence_edge_eV": 0.7, "share_on_the_guest": 0.57}, "atoms_within_3.6_Å_of_the_guest_xyz": "H 1.16 -0.92 0.82; H 0.85 1.23 1.13; C -1.61 1.06 0.94; C 1.14 0.99 -1.64; N 0.04 -1.42 -1.73; Si -0.24 0.28 -2.64; N -2.17 -1.63 0.05; Si -0.42 1.91 1.94; H 1.08 2.08 -1.50; H -0.10 -1.94 2.12; N -1.77 0.87 -2.12; Si -2.44 1.57 -0.65; Si -1.11 -2.60 -0.97; H 2.41 -2.06 -0.31; H 2.08 -0.79 2.49; C -0.94 -1.94 2.84; Si -2.44 -1.96 1.76"}, "cell 3": {"from_its_crystal_eV": 5.53, "charge_correction_in_that_eV": 1.23, "film's_bonds_changed": "none", "neighbours_Å": "H 1.83, N 2.17, H 2.18, N 2.28, N 2.31, C 2.42, Si 2.54, Si 2.59", "guest's_Bader_charge_e": 1.21, "cell's_moment_μB": 2.0, "guest's_Hirshfeld_moment_μB": 1.56, "highest_filled_level": {"over_the_film's_valence_edge_eV": -0.36, "share_on_the_guest": 0.47}, "lowest_empty_level": {"over_the_film's_valence_edge_eV": 0.9, "share_on_the_guest": 0.56}, "atoms_within_3.6_Å_of_the_guest_xyz": "H 1.62 0.32 0.79; N -0.67 -1.97 0.61; H 1.75 -1.10 -0.70; N 0.17 2.25 -0.35; N -1.63 0.15 1.62; C -1.85 0.06 -1.56; H 0.08 -2.13 1.28; Si -1.42 1.84 -1.02; Si -0.56 -1.35 -2.14; C 1.31 -1.61 -1.59; H -2.26 0.89 1.31; Si 1.76 1.59 1.78; Si -2.12 -1.49 1.48; H 1.75 1.07 -2.44; Si -0.73 0.63 3.06; Si -0.68 3.03 0.98; C 0.08 2.17 2.46; H 1.88 -1.20 -2.43; H 2.65 -1.77 0.97; N -2.25 2.43 0.39; N 0.29 -0.76 3.37"}, "cell 4": {"from_its_crystal_eV": 4.96, "charge_correction_in_that_eV": 1.19, "film's_bonds_changed": "none", "neighbours_Å": "H 1.78, H 1.82, H 2.03, N 2.28, N 2.28, N 2.30, C 2.60", "guest's_Bader_charge_e": 1.13, "cell's_moment_μB": 0, "highest_filled_level": {"over_the_film's_valence_edge_eV": -0.88, "share_on_the_guest": 0.56}, "lowest_empty_level": {"over_the_film's_valence_edge_eV": 0.94, "share_on_the_guest": 0.5}, "atoms_within_3.6_Å_of_the_guest_xyz": "H 0.54 1.65 0.41; H -1.17 1.24 -0.62; H 0.69 1.08 -1.57; N -1.78 -1.13 -0.86; N 1.33 -1.80 -0.45; N -0.89 -1.39 1.61; Si 0.90 1.24 2.01; Si -2.54 0.38 -0.06; C 1.91 -0.32 1.73; C 1.59 0.57 -2.04; H 2.55 -0.28 0.85; H 2.18 -1.62 0.07; Si 0.77 -1.81 2.20; Si 1.68 -1.29 -2.09; Si -1.76 -2.42 0.39; H 2.47 1.06 -1.64; Si -1.73 -0.21 2.81; Si -1.46 -1.52 -2.63; C -0.26 0.86 3.35; H 1.46 0.91 -3.08"}}}, "+3": {"mean_from_its_crystal_eV": {"r²SCAN": 7.74, "r²SCAN+rVV10": 7.58, "PBEsol": 7.59}, "mean_from_the_free_atom_eV": {"r²SCAN": 2.13, "r²SCAN+rVV10": 1.6, "PBEsol": 0.47, "HSE06": 1.81, "DD-PBE0": 1.8}, "r²SCAN_lowest_sites": {"cell 1": {"from_its_crystal_eV": 7.88, "charge_correction_in_that_eV": 2.47, "film's_bonds_changed": {"broken": {"Si–C": 1}, "made": {"Si–N": 1}}, "neighbours_Å": "N 2.11, C 2.19, H 2.21, N 2.24, H 2.35, H 2.37, N 2.81", "guest's_Bader_charge_e": 1.49, "cell's_moment_μB": 3.0, "guest's_Hirshfeld_moment_μB": 2.55, "lowest_empty_level": {"over_the_film's_valence_edge_eV": 0.05, "share_on_the_guest": 0.63}, "atoms_within_3.6_Å_of_the_guest_xyz": "N 1.47 -1.17 0.97; C -1.06 -1.25 1.45; H 0.25 1.41 1.68; N -1.50 -1.26 -1.09; H -0.98 1.76 -1.20; H 1.57 1.72 0.40; H -2.36 -0.80 -0.76; C 1.06 2.08 1.30; N 2.04 0.79 -1.76; H -1.98 -0.85 1.88; C -1.67 1.33 -1.97; Si -1.39 -2.56 0.18; Si 0.43 -1.73 2.38; Si -1.32 -0.40 -2.64; Si 1.64 -2.60 -0.20; N 1.96 -1.89 -1.72; H 0.59 3.04 1.06; H -2.67 1.34 -1.53; N 0.22 -0.55 -3.36; H 2.54 1.66 -1.58; Si 3.10 -0.65 1.55"}, "cell 2": {"from_its_crystal_eV": 7.72, "charge_correction_in_that_eV": 2.67, "film's_bonds_changed": {"broken": {"Si–C": 1}, "made": {"Si–N": 1}}, "neighbours_Å": "H 1.86, C 2.10, H 2.10, N 2.26, N 2.41, Si 2.68, N 2.82", "guest's_Bader_charge_e": 1.39, "cell's_moment_μB": 3.0, "guest's_Hirshfeld_moment_μB": 2.39, "highest_filled_level": {"over_the_film's_valence_edge_eV": -1.98, "share_on_the_guest": 0.49}, "lowest_empty_level": {"over_the_film's_valence_edge_eV": -0.23, "share_on_the_guest": 0.53}, "atoms_within_3.6_Å_of_the_guest_xyz": "H 0.96 1.10 1.15; C -1.49 1.17 0.92; H 1.84 0.65 -0.79; N 0.24 -1.37 -1.78; N -1.89 -1.50 0.00; C 1.48 1.08 -1.77; Si -0.03 0.29 -2.66; Si -0.28 1.98 1.93; H 0.12 -1.89 2.08; N -1.53 0.95 -2.17; Si -2.25 1.66 -0.71; Si -0.89 -2.56 -1.04; H 1.38 2.16 -1.63; Si -2.22 -1.88 1.71; C -0.72 -1.87 2.78; H 2.40 -0.78 2.44; H 2.72 -2.31 -0.37"}, "cell 3": {"from_its_crystal_eV": 7.86, "charge_correction_in_that_eV": 2.72, "film's_bonds_changed": "none", "neighbours_Å": "H 1.86, N 2.14, H 2.17, N 2.25, N 2.28, C 2.30, Si 2.60, Si 2.69", "guest's_Bader_charge_e": 1.55, "cell's_moment_μB": 3.0, "guest's_Hirshfeld_moment_μB": 2.27, "lowest_empty_level": {"over_the_film's_valence_edge_eV": -0.5, "share_on_the_guest": 0.52}, "atoms_within_3.6_Å_of_the_guest_xyz": "H 1.60 0.42 0.85; N -0.65 -1.95 0.58; H 1.76 -1.09 -0.67; N -1.58 0.17 1.59; N 0.22 2.24 -0.38; C -1.70 0.07 -1.55; H 0.10 -2.13 1.25; C 1.31 -1.54 -1.59; Si -1.37 1.92 -1.09; Si -0.53 -1.38 -2.25; H -2.21 0.91 1.28; Si -2.10 -1.47 1.46; Si 1.85 1.67 1.83; Si -0.69 0.66 3.04; H 1.91 -1.09 -2.39; Si -0.64 3.04 0.94; H 1.80 1.11 -2.48; C 0.13 2.19 2.42; N -2.21 2.44 0.33; H 2.71 -1.72 0.94; N 0.33 -0.73 3.33"}, "cell 4": {"from_its_crystal_eV": 7.51, "charge_correction_in_that_eV": 2.69, "film's_bonds_changed": "none", "neighbours_Å": "H 1.77, H 1.92, H 2.08, N 2.22, N 2.24, N 2.25, C 2.46", "guest's_Bader_charge_e": 1.42, "cell's_moment_μB": 1.0, "guest's_Hirshfeld_moment_μB": 0.81, "highest_filled_level": {"over_the_film's_valence_edge_eV": -1.95, "share_on_the_guest": 0.53}, "lowest_empty_level": {"over_the_film's_valence_edge_eV": -0.74, "share_on_the_guest": 0.58}, "atoms_within_3.6_Å_of_the_guest_xyz": "H 0.42 1.67 0.40; H -1.38 1.31 -0.23; H 0.63 1.18 -1.60; N 1.33 -1.71 -0.49; N -0.96 -1.29 1.57; N -1.83 -0.97 -0.85; C 1.79 -0.23 1.67; Si 0.84 1.33 2.01; H 2.49 -0.22 0.85; C 1.51 0.67 -2.09; H 2.20 -1.60 0.02; Si -2.76 0.46 -0.10; Si 0.70 -1.74 2.19; Si 1.64 -1.19 -2.14; Si -1.84 -2.33 0.36; H 2.39 1.18 -1.69; Si -1.82 -0.11 2.79; Si -1.52 -1.41 -2.66; C -0.35 0.96 3.31; Si 0.90 -3.39 -0.03; H 1.36 0.99 -3.13"}}}}, "doubts": ["Some of these results are doubtful; see the notes after them."], "notes_on_the_results": {"doubts": ["No lower charge than the stablest was tried.", "At charge 0, the cells' sites rank quite differently in PBEsol than in r²SCAN, so the mean there is probably too high, and its levels unsure.", "At charge +1 in cell 4, the film ends 0.07 eV lower in r²SCAN once the guest is taken out again, and that gain isn't counted.", "At charge +1, the cells' sites rank quite differently in PBEsol than in r²SCAN, so the mean there is probably too high, and its levels unsure.", "At charge +2 in cell 4, the film ends 0.07 eV lower in r²SCAN once the guest is taken out again, and that gain isn't counted.", "At charge +2, the cells' sites rank quite differently in PBEsol than in r²SCAN, so the mean there is probably too high, and its levels unsure.", "At charge +3 in cell 4, the film ends 0.07 eV lower in r²SCAN once the guest is taken out again, and that gain isn't counted.", "At charge +3, the cells' sites rank quite differently in PBEsol than in r²SCAN, so the mean there is probably too high, and its levels unsure."]}, "run_times": ["the guest's starting places, by geometry alone, 4 runs: 18 to 24 s each on 4 vCPUs (AMD EPYC).", "relaxations with a learned potential, and not DFT, 32 runs (141 atoms): 5 to 31 s each on one shared H100.", "relaxations at each charge, in r²SCAN at the searches' cutoff, in our DFT code, 4 runs (141 atoms): 216 to 290 s each on one H200.", "single points in r²SCAN, then r²SCAN+rVV10, then PBEsol, with the search for lower states, in our DFT code, 20 runs (140 to 141 atoms): 51 to 452 s each on 8 vCPUs (AMD EPYC, Intel Xeon).", "single points in HSE06, then DD-PBE0, with the search for lower states, in our DFT code, 20 runs (140 to 141 atoms): 12 to 56 s each on one H200.", "relaxations of the film with the guest taken out, in r²SCAN at the searches' cutoff, in our DFT code, 4 runs (140 atoms): 394 to 544 s each on 4 vCPUs (AMD EPYC).", "single points in r²SCAN, with the search for lower states, in our DFT code, 3 runs (140 atoms): 90 to 375 s each on 8 vCPUs (AMD EPYC).", "relaxations at each charge, in r²SCAN at the searches' cutoff, in our DFT code, 2 runs (141 atoms): 1,251 to 2,606 s each on 4 vCPUs (AMD EPYC).", "the free atom in r²SCAN, in our DFT code (1 atoms): 24 s on 8 vCPUs (AMD EPYC).", "the free atom in r²SCAN+rVV10, in our DFT code (1 atoms): 32 s on 8 vCPUs (AMD EPYC).", "the free atom in PBEsol, in our DFT code (1 atoms): 15 s on 8 vCPUs (AMD EPYC).", "the free atom in HSE06, in our DFT code (1 atoms): 23 s on 8 vCPUs (AMD EPYC).", "the free atom in DD-PBE0, in our DFT code (1 atoms): 25 s on 8 vCPUs (AMD EPYC).", "the guest's own crystal, relaxed in r²SCAN, in our DFT code (1 atoms): 11 s on 8 vCPUs (AMD EPYC).", "the guest's own crystal, relaxed in r²SCAN+rVV10, in our DFT code (1 atoms): 14 s on 8 vCPUs (AMD EPYC).", "the guest's own crystal, relaxed in PBEsol, in our DFT code (1 atoms): 8 s on 8 vCPUs (AMD EPYC)."]}